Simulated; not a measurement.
{"kind": "a ferroelectric domain wall in a random alloy", "material": "Al₀.₉₁₇Gd₀.₀₈₃N", "phase": "wurtzite (P6₃mc), whose non-polar parent has flat hexagonal layers. That phase is assumed, and needn't be the stable one, nor switch in practice", "condition": "on its own relaxed lattice", "wall": "180° wall on (11-20), the armchair inversion boundary", "method": "Plane-wave PAW DFT at 0 K, with no applied field and no zero-point energy, in the DFT code, whose builds are named with the runs below. The main method is r²SCAN+rVV10, on whose forces the structures were relaxed. The periodic cell has 240 sites and two walls, and is 24 Å long. It holds one random arrangement (number 1), with the guests spread evenly over the planes, and its lattice is the single domain's, relaxed in the host's shape. The wall's energy is the mean of four walls, from two cells in which the domains have changed places, so that the alloy's local preference for either domain cancels. One wall was then put at four places, 1.6 Å apart, which climbing elastic bands join, with the wall held flat, so that all the rows of atoms in one plane reverse together. A wall that moves row by row meets lower barriers. The learned potential PET-MAD proposed starts and steps. It relaxed 6 shaken copies of each single domain, 11 of each place of the wall and several starting paths for each band, and DFT tried the lowest. A copy of a single domain in which a row had reversed wasn't counted, though in a rich alloy one can be lower. The values in r²SCAN, PBEsol, LDA and HSE06 are single points on the main method's structures, stretched as each one's lattice of the pure host is, which tend to agree better than separate relaxations would. In a rich alloy the pure host's stretch leaves the other methods under stress. The DFT code's energies are on a shifted 2×2×1 k-mesh, at a cutoff of 540 eV (510 in HSE06). Its search for lower electronic states was on for each of those points, which were closed shells, without spin. Gd's 4f shell is held in the core, as in a 3+ ion.", "numerical_checks": "One arrangement in a small cell is only a sample. Along one series of AlScN the wall's energy strayed from a smooth trend by up to about 20%. Barriers hold only for the cell that is named, since in AlN eight lone defects' effects on one changed by 100% of their mean size, on average, in a cell of twice the area.", "series": ["The 180° wall on (11-20), the armchair inversion boundary, in AlN alloyed with Gd, in arrangement 1, changing the share of its Al that is replaced", "The 180° wall on (11-20), the armchair inversion boundary, in AlN with about 8% of its Al replaced, in arrangement 1, changing the guests"], "lab_check": "No measured barrier or binding energy was found, nor any directly measured wall energy, so those are unchecked. The main method met five of six marks on walls' structure and gap, which were set beforehand. At GaN's (10-10) wall one domain's Ga layers lie 7.5 pm along c from the other's N layers, against a measured 8 ± 1 (7% less), and the wall expands by 4.7 pm, against 0 ± 4, which is the miss (1.7% of the planes' spacing; Labat et al., doi:10.1021/acsnano.5b03857). That plane is lower than (11-20), as is seen. The gap there is unchanged within 0.4%, where luminescence suggests a fall of 0.55% (arXiv:1607.04036). That met its mark only barely, so small changes of a gap shouldn't be trusted. In GaN with 31% Sc, the steps between facing columns are 2% larger for the metals, and 15% smaller for N, than those imaged in a film that its authors modelled at that share (arXiv:2312.08645).", "wall_energy_mJ_per_m2": {"r²SCAN+rVV10": 247, "r²SCAN": 233, "PBEsol": 241, "LDA": 255, "HSE06": 234}, "mean_barrier_of_the_three_steps_in_both_directions_mJ_per_m2": {"r²SCAN+rVV10": 277, "r²SCAN": 277, "PBEsol": 252, "LDA": 266, "HSE06": 273}, "agreement": "The methods agree on the sign of the wall's energy, and span 9% of the largest value. The methods agree on the sign of the mean barrier to one step of the wall, and span 9% of the largest value.", "frame": "The wall lies in the xy plane, with the domain A above it and B below, and a step moves it upwards, so that B grows. From the non-polar parent, A's cations are shifted against its anions towards +x, and B's towards −x, and at a 90° wall both towards +z as well. A row is a line of atoms along x.", "steps": [{"band": 1, "cations_in_the_rows_that_reverse": {"Al": 8}, "barrier_upwards_and_downwards_eV": {"r²SCAN+rVV10": [2.129, 2.047], "r²SCAN": [2.124, 2.045], "PBEsol": [1.963, 1.88], "LDA": [2.035, 1.95], "HSE06": [2.1, 2.011]}}, {"band": 2, "cations_in_the_rows_that_reverse": {"Al": 7, "Gd": 1}, "barrier_upwards_and_downwards_eV": {"r²SCAN+rVV10": [1.896, 1.896], "r²SCAN": [1.91, 1.901], "PBEsol": [1.733, 1.734], "LDA": [1.805, 1.801], "HSE06": [1.87, 1.871]}}, {"band": 3, "cations_in_the_rows_that_reverse": {"Al": 7, "Gd": 1}, "barrier_upwards_and_downwards_eV": {"r²SCAN+rVV10": [1.868, 1.646], "r²SCAN": [1.876, 1.645], "PBEsol": [1.689, 1.51], "LDA": [1.751, 1.58], "HSE06": [1.843, 1.612]}}], "in_r²SCAN+rVV10": {"lattice_Å": {"a": 3.163, "c": 5.05}, "shift_between_the_domains_as_a_share_of_the_pure_host's": 1.008, "wall's_area_in_the_cell_Å2": 110.7, "pure_host's_wall_energy_mJ_per_m2": 299, "bonds_and_charges": {"about": "An ion's neighbours are the counter-ions within 1.27 times the mean of its three shortest bonds.", "in_a_single_domain": {"Al": {"ions_by_number_of_neighbours": {"4": 110}, "shortest_mean_longest_bond_Å": [1.823, 1.902, 1.989], "least_and_most_Bader_charge": [2.48, 2.5]}, "N": {"least_and_most_Bader_charge": [-2.5, -2.14]}, "Gd": {"ions_by_number_of_neighbours": {"4": 9, "5": 1}, "shortest_mean_longest_bond_Å": [2.168, 2.229, 2.778], "least_and_most_Bader_charge": [1.84, 1.89]}}, "within_2.9_Å_of_the_walls": {"Al": {"ions_by_number_of_neighbours": {"4": 59}, "shortest_mean_longest_bond_Å": [1.819, 1.895, 2.042], "least_and_most_Bader_charge": [2.49, 2.5]}, "N": {"least_and_most_Bader_charge": [-2.51, -2.14]}, "Gd": {"ions_by_number_of_neighbours": {"4": 3, "5": 2}, "shortest_mean_longest_bond_Å": [2.144, 2.262, 2.806], "least_and_most_Bader_charge": [1.84, 1.89]}}}}, "gap_on_the_k-mesh,_which_misses_Γ,_in_a_single_domain_and_with_the_walls_eV": {"r²SCAN+rVV10": [4.55, 4.45], "HSE06": [5.35, 5.26]}, "structure_in_r²SCAN+rVV10": {"about": "The atoms within 2.9 Å of the plane where the domains were joined, in Å.", "cell": [[10.1, 0.0, 0.0], [0.0, 10.956, 0.0], [-0.034, 2.812, 23.797]], "atoms": ["Al -0.299 4.465 -2.387", "Al 2.099 6.302 -2.371", "N 0.214 6.303 -2.325", "N 2.584 4.484 -2.399", "Al -0.277 9.975 -2.346", "Al 2.277 0.830 -2.430", "N 0.387 0.802 -2.435", "N 2.867 9.970 -2.404", "Gd 4.828 4.313 -2.311", "Al 7.395 6.302 -2.360", "N 5.558 6.330 -2.159", "N 7.854 4.465 -2.431", "Al 4.787 10.056 -2.405", "Al 7.317 0.854 -2.487", "N 5.389 0.910 -2.430", "N 7.920 9.987 -2.355", "Al -0.155 1.777 -0.920", "Al 2.142 3.559 -0.821", "N 0.250 3.590 -0.798", "N 2.817 1.793 -0.870", "Al -0.259 7.266 -0.795", "Al 2.278 9.007 -0.863", "N 0.347 9.039 -0.833", "N 2.818 7.203 -0.853", "Al 4.754 1.669 -0.835", "Al 7.419 3.545 -0.796", "N 5.543 3.297 -0.467", "N 8.067 1.859 -1.128", "Al 4.756 7.237 -0.801", "Al 7.255 8.932 -0.902", "N 5.327 8.990 -0.947", "N 7.959 7.218 -0.846", "Al 0.482 9.950 0.825", "Al 2.845 0.755 0.762", "N 0.109 0.847 0.765", "N 2.371 9.900 0.817", "Al 0.375 4.527 0.860", "Al 2.929 6.266 0.821", "N -0.156 6.326 0.863", "N 2.292 4.503 0.821", "Al 5.386 9.802 0.750", "Gd 7.912 0.773 0.766", "N 4.790 0.566 0.617", "N 7.277 9.681 0.788", "Al 5.548 4.545 0.922", "Al 8.016 6.312 0.804", "N 4.846 6.289 0.806", "N 7.504 4.504 0.897", "Al 0.493 7.232 2.381", "Al 2.944 9.034 2.385", "N -0.201 9.041 2.366", "N 2.393 7.218 2.377", "Al 0.498 1.747 2.404", "Al 2.894 3.654 2.392", "N -0.112 3.572 2.434", "N 2.479 1.740 2.416", "Al 5.417 7.221 2.332", "Al 7.971 8.996 2.346", "N 4.828 9.024 2.357", "N 7.289 7.272 2.208", "Gd 5.284 1.741 2.435", "Al 8.067 3.558 2.479", "N 4.739 3.858 2.424", "N 7.510 1.813 2.628"]}, "run_times": ["r²SCAN+rVV10 relaxation of the unit cell, with starts or steps proposed by the learned potential PET-MAD, and its Berry phases (4 atoms): 26 s on 8 vCPUs (AMD EPYC).", "r²SCAN+rVV10 relaxations and elastic bands of a clean wall in the DFT code, with starts or steps proposed by the learned potential PET-MAD (60 atoms): 322 s on 8 vCPUs (AMD EPYC).", "r²SCAN+rVV10 single points, with a search for lower electronic states (60 atoms): 61 s on 8 vCPUs (AMD EPYC).", "r²SCAN+rVV10 relaxations of the alloy's two single domains, in the DFT code, with starts or steps proposed by the learned potential PET-MAD (240 atoms): 359 s on 16 vCPUs (AMD EPYC).", "r²SCAN+rVV10 relaxations of the alloy with the wall at one place, in the DFT code, with starts or steps proposed by the learned potential PET-MAD, 5 runs (240 atoms): 209 to 415 s each on 16 vCPUs (AMD EPYC, Intel Xeon).", "r²SCAN+rVV10 elastic bands of one step of the wall, in the DFT code, with starts or steps proposed by the learned potential PET-MAD, 3 runs (240 atoms): 1,751 to 3,808 s each on 16 vCPUs (AMD EPYC, Intel Xeon, Intel Xeon 6975P-C).", "r²SCAN+rVV10 single points, with a search for lower electronic states (240 atoms): 1,550 s on 16 vCPUs (Intel Xeon).", "r²SCAN relaxation of the unit cell, with starts or steps proposed by the learned potential PET-MAD, and its Berry phases (4 atoms): 22 s on 8 vCPUs (AMD EPYC).", "r²SCAN single points, with a search for lower electronic states (240 atoms): 1,230 s on 16 vCPUs (Intel Xeon).", "PBEsol relaxation of the unit cell, with starts or steps proposed by the learned potential PET-MAD, and its Berry phases (4 atoms): 20 s on 8 vCPUs (AMD EPYC).", "PBEsol single points, with a search for lower electronic states (240 atoms): 2,075 s on 16 vCPUs (Intel Xeon).", "LDA relaxation of the unit cell, with starts or steps proposed by the learned potential PET-MAD, and its Berry phases (4 atoms): 17 s on 8 vCPUs (AMD EPYC).", "LDA single points, with a search for lower electronic states (240 atoms): 714 s on 16 vCPUs (AMD EPYC).", "HSE06 relaxation of the unit cell, with starts or steps proposed by the learned potential PET-MAD (4 atoms): 19 s on 8 vCPUs (AMD EPYC).", "HSE06 single points, with a search for lower electronic states (240 atoms): 166 s on one H100."]}